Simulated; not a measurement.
{"formula": "La8RhPt2", "space_group": "C2/m", "property": "relaxed structure and formation energy", "method": {"name": "r²SCAN", "program": "dft", "known_error": "On alloys and other crystals with few anions or none in our tests, it missed measured formation enthalpies by 0.05 eV per atom and volumes by 1.5% on average. Its competing phases and elements may have used any of our builds. Put on one zero, their energies agreed within 0.13 meV per atom in nine of ten, but about one magnetic run in fifty ended in another state."}, "notes": ["A learned potential took the relaxation's first steps, and DFT finished it. No distortion of lower symmetry was looked for, except any that an order of spins or orbitals brings, so the crystal may be unstable against one.", "The values with spin–orbit coupling rest on a further run, with no atom moved and the spins started along c. All the others leave it out.", "The hull is built from a list of measured and predicted phases of these elements, in the same method. Most of those were relaxed by a learned potential and then loosely by DFT, which in a few left the potential's cell as it was.", "In our tests the cohesive energies of 22 transition metals missed by 0.4 eV per atom on average, and a compound carries its elements' errors in proportion.", "The states at the Fermi level are averaged over about 0.1 eV.", "A label such as La1 counts that element's sites, in the structure's order.", "The formation energy is relative to double hcp La, fcc Rh and fcc Pt.", "Our list of phases has no other structure of this formula, so none was compared."], "caution": "Some of these results are doubtful; see the notes after them.", "structure": {"cell": {"a": 19.239, "b": 4.034, "c": 9.284, "beta": 93.92}, "sites": [["La", "4i", 0.095, 0, 0.5326], ["La", "4i", 0.1546, 0, 0.9737], ["La", "4i", 0.275, 0, 0.666], ["La", "4i", 0.4933, 0, 0.7915], ["Rh", "2a", 0, 0, 0], ["Pt", "4i", 0.3349, 0, 0.263]], "relaxed_in": "r²SCAN", "before_relaxation": {"source": "a calculated one from the Alexandria database", "space_group": "C2/m", "cell": {"a": 19.119, "b": 4.059, "c": 9.145, "beta": 94.23}, "sites": [["La", "4i", 0.0957, 0, 0.5302], ["La", "4i", 0.1552, 0, 0.9758], ["La", "4i", 0.2767, 0, 0.664], ["La", "4i", 0.4947, 0, 0.7881], ["Rh", "2a", 0, 0, 0], ["Pt", "4i", 0.3332, 0, 0.2628]]}}, "values": {"formation_energy_eV_per_atom": -0.642, "energy_above_hull_meV_per_atom": 42, "cohesive_energy_eV_per_atom": 5.03, "band_gap_eV": 0.0, "states_at_fermi_level_per_eV_per_atom": 0.92, "unenhanced_sommerfeld_coefficient_mJ_per_K2_per_mol_of_atoms": 2.17, "density_g_per_cm3": 7.41, "volume_Å3_per_atom": 32.68, "magnetic_order": "ferromagnetic", "kind_of_order_is_decided_in_this_method": false, "net_moment_μB_per_formula_unit": 1.08, "formation_energy_with_spin_orbit_eV_per_atom": -0.633, "band_gap_with_spin_orbit_eV": 0.0, "states_at_fermi_level_with_spin_orbit_per_eV_per_atom": 0.94, "dimensions_of_bonding": 3, "is_polar": false, "nearest_neighbours_Å": {"La–Rh": 2.79, "La–Pt": 3.0}, "neighbours": {"La1": "2 Pt at 3.02 Å (84° apart) and 10 La at 3.60 to 4.03 Å", "La2": "2 Pt at 3.00 Å, 1 Rh at 3.00 Å and 12 La at 3.80 to 4.21 Å", "La3": "2 Pt at 3.03 Å (84° apart) and 10 La at 3.60 to 4.06 Å [1 more Pt at 3.99 Å]", "La4": "2 Rh at 2.79 Å (92° apart), 1 Pt at 3.38 Å and 9 La at 3.78 to 4.03 Å", "Rh": "6 La (4 at 2.79 and 2 at 3.00 Å) [octahedron, angles 87 to 93°]", "Pt": "7 La at 3.00 to 3.38 Å"}, "lowest_mixture_of_other_formulas": [{"formula": "La7Pt3", "space_group": "P6_3mc", "share_of_atoms": 0.606, "formation_energy_eV_per_atom": -0.844, "structure_is_from": "the Materials Project"}, {"formula": "La7Rh3", "space_group": "P6_3mc", "share_of_atoms": 0.303, "formation_energy_eV_per_atom": -0.572, "structure_is_from": "the Materials Project"}, {"formula": "La", "share_of_atoms": 0.091}], "energy_above_that_mixture_meV_per_atom": 42}, "notes_on_the_results": {"notes": ["The magnetic order is undecided, since the lowest states are too close to rank with confidence. DFT often gives a metal weak moments that the real one lacks, so this one's may not be real."]}, "run_times": {"relaxation_and_ground_state": ["The learned potential PET-MAD, first guess at the structure, which DFT may not use (11 atoms): 12 s on 4 vCPUs (AMD EPYC).", "r²SCAN single point, 2 runs (11 atoms): 19 s (108 k-points, light settings) and 36 s (36 k-points, spin-polarised) on 4 vCPUs (AMD EPYC).", "r²SCAN single point, 13 runs (11 atoms): from 18 s (240 k-points) to 1.9 min (108 k-points, spin-polarised, light settings) on 16 vCPUs (AMD EPYC), summing to 9.1 min.", "r²SCAN relaxation, 3 runs (11 atoms): from 26 s (108 k-points, 7 steps) to 1.8 min (120 k-points, spin-polarised, 8 steps) on 16 vCPUs (AMD EPYC), summing to 3.7 min.", "r²SCAN single point with band energies (11 atoms, 240 k-points, bands at 204 k-points, spin-polarised): 1.8 min on 16 vCPUs (AMD EPYC).", "r²SCAN single point with density of states (11 atoms, 80 k-points, 640-point k-mesh for the density of states, spin-polarised): 67 s on 16 vCPUs (AMD EPYC).", "r²SCAN+SOC single point with density of states (11 atoms, 80 k-points, 640-point k-mesh for the density of states): 5.2 min on 16 vCPUs (AMD EPYC).", "Together these used 5.6 vCPU-hours."]}}